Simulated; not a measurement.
{"formula": "Ba(BF4)F", "space_group": "Amm2", "property": "dielectric response", "method": {"name": "r²SCAN perturbation theory, at 0 K", "program": "dft", "known_error": "In our tests against measurements, in r²SCAN, electronic permittivities of main-group and closed-shell compounds were typically 4% too high (65 crystals)."}, "notes": ["The indices and the reflectance, at normal incidence, hold well below the gap and above the vibrations, and the polarisability is by Clausius and Mossotti's relation. A single permittivity is a mean over directions, and the single index and the reflectance follow from the mean electronic permittivity. The principal indices are listed lowest first, and the birefringence is their spread.", "Tensors have x along a and y in the plane of a and b, and a Born tensor is that of the atom at its site's listed position, with a row for each direction of the field. An element's sites are numbered in the structure's order.", "The listed frequencies are harmonic, at Γ and transverse, with each degenerate set given once, and a negative one is imaginary. Stability away from Γ wasn't calculated.", "The remaining notes are on the crystal's structure and ground state.", "The gap of a halide in r²SCAN is typically 25 to 35% too narrow, by our tests."], "caution": "Some of these results are doubtful; see the notes after them.", "structure": {"cell": {"a": 5.236, "b": 4.814, "c": 7.627}, "sites": [["Ba", "2a", 0, 0, 0], ["B", "2b", 0.5, 0, 0.4177], ["F", "2a", 0, 0, 0.6592], ["F", "4c", 0.2771, 0, 0.3148], ["F", "4e", 0.5, 0.2386, 0.5203]], "relaxed_in": "r²SCAN", "starting_structure": "a calculated one from the Alexandria database"}, "values": {"static_permittivity": null, "electronic_permittivity": 2.13, "ionic_permittivity": null, "refractive_index": 1.46, "principal_refractive_indices": [1.446, 1.463, 1.471], "birefringence": 0.026, "reflectance_below_the_gap": 0.035, "electronic_polarisability_Å3_per_formula_unit": 6.28, "static_permittivity_tensor": null, "electronic_permittivity_tensor": [[2.09, 0, 0], [0, 2.16, 0], [0, 0, 2.14]], "born_charges_e": [{"site": "Ba", "mean": 2.64, "tensor": [[2.43, 0, 0], [0, 2.73, 0], [0, 0, 2.74]]}, {"site": "B", "mean": 2.4, "tensor": [[2.58, 0, 0], [0, 2.4, 0], [0, 0, 2.23]]}, {"site": "F1", "mean": -1.26, "tensor": [[-0.79, 0, 0], [0, -1.47, 0], [0, 0, -1.52]]}, {"site": "F2", "mean": -0.97, "tensor": [[-1.23, 0, -0.42], [0, -0.69, 0], [-0.39, 0, -0.98]]}, {"site": "F3", "mean": -0.92, "tensor": [[-0.88, 0, 0], [0, -1.14, -0.34], [0, -0.33, -0.75]]}], "infrared_active_frequencies_cm-1": [-57, 96, 105, 115, 149, 174, 200, 220, 356, 520, 530, 546, 793, 1036, 1041, 1088], "permittivity_that_each_adds": null, "other_optical_frequencies_cm-1": [121, 376], "highest_polar_longitudinal_frequency_cm-1": 1164}, "ground_state": {"method": "r²SCAN", "program": "dft", "energy_above_hull_meV_per_atom": 18, "magnetic_order": "none"}, "notes_on_the_results": {"notes": ["The static permittivity is too unsure to count as a result. A vibration at Γ is imaginary, at 57i cm⁻¹, so in r²SCAN the crystal would distort, unless zero-point motion or heat holds it. The ions' response holds only at a minimum. Moving the atoms along the vibration at 57i cm⁻¹ would lower the space group to Pm. From the electrons and the real vibrations alone, the static permittivity would be 6.50 along a, 8.56 along b and 6.44 along c, with a mean of 7.17. That leaves out a polar vibration that came out imaginary or at zero, so a real crystal's value may be far higher for a field along that vibration's dipole.", "The lowest optical vibration's kinetic energy is 98% F, and the highest one's 80% B and 20% F.", "By site, the lowest vibration's kinetic energy is 65% F3 and 33% F2.", "The remaining notes are on the crystal's structure and ground state.", "The crystal lies 18 meV per atom above another structure of this formula, one from our own calculations in space group Pmn2_1."]}, "run_times": {"this_property": ["r²SCAN DFPT Γ-point phonons, permittivity and Born charges with their ground state (7 atoms, 90 k-points, further k-points of its own for the field's response): 26 s on 4 vCPUs (Intel Xeon)."]}}